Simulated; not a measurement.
{"material": "PbHfO₃/BiInO₃ on BaSnO₃(001)", "family": "junctions of perovskite oxides", "design": {"substrate": "BaSnO3", "face": "001", "first": "PbHfO3", "second": "BiInO3"}, "junction": "PbHfO₃/BiInO₃ on BaSnO₃(001)", "structure": "perovskite", "substrate": "BaSnO₃", "face": "(001)", "method": {"program": "dft", "version": "0.2.0 for most permittivities and relaxations of superlattices", "settings": "PAW at 520 eV. Each layer is relaxed in r²SCAN as a strained bulk crystal. Its band edges are those of a dielectric-dependent hybrid, which is PBE0 with its share of exact exchange set once to the inverse of the layer's electronic permittivity in r²SCAN. r²SCAN adds the shifts from a finer k-mesh and from spin–orbit coupling. The potentials at the atoms of an r²SCAN superlattice line up the two layers, whose middles are held while the interfaces relax, and the barriers are the mean of its two interfaces'."}, "check_against_measurements": {"summary": "The barrier for holes was compared with five measured junctions (Schafranek et al., 2011; Treske et al., 2015; Baniecki et al., 2017; Kim et al., 2019; Hoffmann et al., 2026), which are too few for a verdict. Two of the five are photoemission values that their authors think 0.3 and 0.4 eV too small, and two more junctions were left out since laboratories disagree. Its mean error was 0.58 eV in a value, more than the measured values' mean size of 0.34 eV, and 0.43 eV in a change between two junctions, which beats predicting no change (0.73 eV) only through one of the five. Two barriers calculated as 1.1 eV were measured as 0.16 and 0.30 eV, and one calculated as −0.54 eV as 0.15 eV. HSE06, which hadn't been chosen beforehand, did better on the same five, with 0.37 eV in a value and 0.16 eV in a change. The barrier for electrons did worse than predicting no change, with a mean error of 1.2 eV on six junctions, whose values were derived from valence offsets and gaps, or from tunnelling fits that their authors call underestimates (Kim et al., 2017 and 2019; Cho et al., 2021). Alloys and the gaps are unchecked.", "properties": {"barrier for holes": {"bar": "missed, with too few cases, an error in a change of 0.43 eV, against a bar of 0.35 and 0.73 for predicting no change, and an error in a value of 0.58 eV, against a bar of 0.17", "least_change_taken_as_resolved": "0.75 eV"}}, "failed": {"barrier for electrons": "an error in a change of 0.83 eV, against a bar of 0.13 and 0.27 for predicting no change"}}, "warnings": "An alloy is one small ordered cell, the interfaces are undoped, and the atoms don't vibrate. Whether a layer could be grown, or would relax its strain, separate or take another structure, is untested. Each bulk layer keeps a centre of inversion, so a ferroelectric is calculated unpolarised. The superlattice's free planes can polarise. In five junctions with a titanate, barring their moves in the plane changed the r²SCAN line-up by up to 0.05 eV. Relaxed in the DFT code's r²SCAN, eleven alloys' lattice constants lay from 0.1% below to 0.8% above the interpolated ones, so an alloy's strains can be out by that much. Two B cations in equal amounts are in rock-salt order, whose gap may be far from a random alloy's. The layers share an AO plane at one interface and a BO₂ plane at the other, and the barriers are the mean of the two. Those planes leave no charge even where the cations' valences differ, so any electron gas is left out.", "definitions": "The barrier for electrons is the second layer's conduction edge less the first's, and that for holes is the first's valence edge less the second's. Of the four methods, the last is the result, and the only one that the check against measurements speaks of. The substrate only sets the lattice in the plane. Strain is positive under tension, against a lattice that in an alloy is interpolated linearly between calculated ones.", "barriers_from_the_first_layer_into_the_second_eV": {"r²SCAN": {"electrons": -0.005, "holes": 0.003}, "HSE06": {"electrons": 0.053, "holes": 0.049}, "dielectric-dependent hybrid": {"electrons": 0.019, "holes": 0.05}, "that hybrid with spin–orbit coupling": {"electrons": -0.011, "holes": 0.065}}, "calculated_alignment": "between straddling and staggered, as one barrier is under 0.1 eV", "layers": [{"material": "PbHfO₃", "is_an_ordered_model_of_an_alloy": false, "strains_along_the_cell_vectors_in_the_plane_percent": [0.48, 0.48], "principal_strains_in_the_plane_percent": [0.48, 0.48], "strain_along_the_growth_percent": -0.53, "mean_bonds_A": {"Hf–O": 2.092}, "mean_B_O_B_angles_degrees": {"in the plane": 160.2, "across the plane": 158.4}, "electronic_permittivity_r2scan": 5.76, "share_of_exact_exchange": 0.174, "orbitals_of_the_edges_r2scan": {"valence": {"O 2p": 0.767, "Pb 6s": 0.223, "Pb 6p": 0.006}, "conduction": {"O 2s": 0.148, "O 2p": 0.058, "Hf 5s": 0.01, "Hf 6s": 0.006, "Hf 5d": 0.059, "Pb 6p": 0.719}}, "gap_eV": {"r²SCAN": 2.95, "HSE06": 3.518, "dielectric-dependent hybrid": 3.674, "that hybrid with spin–orbit coupling": 3.327}, "structure_before_relaxing_A": {"symbols": ["O", "O", "O", "O", "O", "O", "O", "O", "O", "O", "O", "O", "Hf", "Hf", "Hf", "Hf", "Pb", "Pb", "Pb", "Pb"], "cell": [[5.842, 0.0, 0.0], [0.0, 5.842, 0.0], [0.0, 0.0, 8.198333]], "positions": [[1.31445, 1.60655, -0.204964], [4.23545, 1.31445, 0.204964], [1.60655, 4.52755, -0.204964], [4.52755, 4.23545, 0.204964], [0.292092, 0.0, 2.049583], [2.628908, 2.921, 2.049583], [1.31445, 1.60655, 4.304131], [4.23545, 1.31445, 3.894202], [1.60655, 4.52755, 4.304131], [4.52755, 4.23545, 3.894202], [-0.292092, 0.0, 6.14875], [3.213092, 2.921, 6.14875], [0.0, 0.0, 0.0], [2.921, 2.921, 0.0], [0.0, 0.0, 4.099167], [2.921, 2.921, 4.099167], [2.921, 0.0, 2.049583], [0.0, 2.921, 2.049583], [2.921, 0.0, 6.14875], [0.0, 2.921, 6.14875]]}, "structure_after_relaxing_A": {"symbols": ["O", "O", "O", "O", "O", "O", "O", "O", "O", "O", "O", "O", "Hf", "Hf", "Hf", "Hf", "Pb", "Pb", "Pb", "Pb"], "cell": [[5.842, 0.0, 0.0], [0.0, 5.842, 0.0], [0.0, 0.0, 8.178487]], "positions": [[1.322886, 1.596728, 7.874412], [4.243886, 1.324272, 0.304075], [1.598114, 4.517728, 7.874412], [4.519114, 4.245272, 0.304075], [0.390171, 0.023683, 2.044622], [2.530829, 2.944683, 2.044622], [1.322886, 1.596728, 4.393319], [4.243886, 1.324272, 3.785168], [1.598114, 4.517728, 4.393319], [4.519114, 4.245272, 3.785168], [5.451829, -0.023683, 6.133865], [3.311171, 2.897317, 6.133865], [-0.0, 0.0, 0.0], [2.921, 2.921, 0.0], [0.0, 0.0, 4.089244], [2.921, 2.921, 4.089244], [2.981366, -0.038155, 2.044622], [-0.060366, 2.882845, 2.044622], [2.860634, 0.038155, 6.133865], [0.060366, 2.959155, 6.133865]]}}, {"material": "BiInO₃", "is_an_ordered_model_of_an_alloy": false, "strains_along_the_cell_vectors_in_the_plane_percent": [0.86, 0.86], "principal_strains_in_the_plane_percent": [0.86, 0.86], "strain_along_the_growth_percent": -1.13, "mean_bonds_A": {"In–O": 2.19}, "mean_B_O_B_angles_degrees": {"in the plane": 140.5, "across the plane": 136.5}, "electronic_permittivity_r2scan": 5.79, "share_of_exact_exchange": 0.173, "orbitals_of_the_edges_r2scan": {"valence": {"O 2p": 0.775, "In 4d": 0.006, "Bi 6s": 0.198, "Bi 6p": 0.02}, "conduction": {"O 2s": 0.157, "O 2p": 0.067, "In 5s": 0.292, "In 5p": 0.053, "Bi 6s": 0.018, "Bi 6p": 0.413}}, "gap_eV": {"r²SCAN": 2.948, "HSE06": 3.621, "dielectric-dependent hybrid": 3.743, "that hybrid with spin–orbit coupling": 3.381}, "structure_before_relaxing_A": {"symbols": ["O", "O", "O", "O", "O", "O", "O", "O", "O", "O", "O", "O", "In", "In", "In", "In", "Bi", "Bi", "Bi", "Bi"], "cell": [[5.842, 0.0, 0.0], [0.0, 5.842, 0.0], [0.0, 0.0, 8.148865]], "positions": [[1.31445, 1.60655, -0.203725], [4.23545, 1.31445, 0.203725], [1.60655, 4.52755, -0.203725], [4.52755, 4.23545, 0.203725], [0.292096, 0.0, 2.037216], [2.628904, 2.921, 2.037216], [1.31445, 1.60655, 4.278157], [4.23545, 1.31445, 3.870708], [1.60655, 4.52755, 4.278157], [4.52755, 4.23545, 3.870708], [-0.292096, 0.0, 6.111649], [3.213096, 2.921, 6.111649], [0.0, 0.0, 0.0], [2.921, 2.921, 0.0], [0.0, 0.0, 4.074433], [2.921, 2.921, 4.074433], [2.921, 0.0, 2.037216], [0.0, 2.921, 2.037216], [2.921, 0.0, 6.111649], [0.0, 2.921, 6.111649]]}, "structure_after_relaxing_A": {"symbols": ["O", "O", "O", "O", "O", "O", "O", "O", "O", "O", "O", "O", "In", "In", "In", "In", "Bi", "Bi", "Bi", "Bi"], "cell": [[5.842, 0.0, 0.0], [0.0, 5.842, 0.0], [0.0, 0.0, 8.098743]], "positions": [[1.029799, 1.835911, 7.62333], [3.950799, 1.085089, 0.475413], [1.891201, 4.756911, 7.62333], [4.812201, 4.006089, 0.475413], [0.772956, 0.233347, 2.024686], [2.148044, 3.154347, 2.024686], [1.029799, 1.835911, 4.524785], [3.950799, 1.085089, 3.573958], [1.891201, 4.756911, 4.524785], [4.812201, 4.006089, 3.573958], [5.069044, -0.233347, 6.074057], [3.693956, 2.687653, 6.074057], [0.0, 0.0, 0.0], [2.921, 2.921, 0.0], [0.0, 0.0, 4.049372], [2.921, 2.921, 4.049372], [2.961334, -0.216167, 2.024686], [-0.040334, 2.704833, 2.024686], [2.880666, 0.216167, 6.074057], [0.040334, 3.137167, 6.074057]]}}], "superlattice": {"thicknesses_A": {"BiInO₃": 22.3, "PbHfO₃": 26.6}, "atoms_held": [1, 3, 6, 8, 11, 14, 17, 20, 23, 26, 29, 31, 34, 36, 39, 42, 45, 48, 51, 53, 56, 59, 63, 66, 70, 73, 76, 79, 82, 85, 89, 92, 95, 98, 102, 105, 108, 111, 115, 118], "structure_before_relaxing_A": {"symbols": ["O", "O", "O", "O", "O", "O", "O", "O", "O", "O", "O", "O", "O", "O", "O", "O", "O", "O", "O", "O", "O", "O", "O", "O", "O", "O", "O", "O", "O", "O", "O", "O", "O", "In", "In", "In", "In", "In", "In", "In", "In", "In", "In", "In", "Bi", "Bi", "Bi", "Bi", "Bi", "Bi", "Bi", "Bi", "Bi", "Bi", "Bi", "O", "O", "O", "O", "O", "O", "O", "O", "O", "O", "O", "O", "O", "O", "O", "O", "O", "O", "O", "O", "O", "O", "O", "O", "O", "O", "O", "O", "O", "O", "O", "O", "O", "O", "O", "O", "O", "O", "O", "Hf", "Hf", "Hf", "Hf", "Hf", "Hf", "Hf", "Hf", "Hf", "Hf", "Hf", "Hf", "Hf", "Pb", "Pb", "Pb", "Pb", "Pb", "Pb", "Pb", "Pb", "Pb", "Pb", "Pb", "Pb", "Pb"], "cell": [[5.842, 0.0, 0.0], [0.0, 5.842, 0.0], [0.0, 0.0, 48.851626]], "positions": [[1.029799, 1.835911, 48.376213], [1.029799, 1.835911, 7.62333], [1.029799, 1.835911, 15.722073], [3.950799, 1.085089, 8.574156], [3.950799, 1.085089, 16.672899], [1.891201, 4.756911, 48.376213], [1.891201, 4.756911, 7.62333], [1.891201, 4.756911, 15.722073], [4.812201, 4.006089, 8.574156], [4.812201, 4.006089, 16.672899], [0.772956, 0.233347, 2.024686], [0.772956, 0.233347, 10.123429], [0.772956, 0.233347, 18.222172], [2.148044, 3.154347, 2.024686], [2.148044, 3.154347, 10.123429], [2.148044, 3.154347, 18.222172], [1.029799, 1.835911, 4.524785], [1.029799, 1.835911, 12.623528], [1.029799, 1.835911, 20.722271], [3.950799, 1.085089, 3.573958], [3.950799, 1.085089, 11.672701], [3.950799, 1.085089, 19.771444], [1.891201, 4.756911, 4.524785], [1.891201, 4.756911, 12.623528], [1.891201, 4.756911, 20.722271], [4.812201, 4.006089, 3.573958], [4.812201, 4.006089, 11.672701], [4.812201, 4.006089, 19.771444], [5.069044, 5.608653, 6.074057], [5.069044, 5.608653, 14.1728], [3.693956, 2.687653, 6.074057], [3.693956, 2.687653, 14.1728], [3.693956, 2.687653, 22.271543], [-0.0, -0.0, -0.0], [-0.0, -0.0, 8.098743], [-0.0, -0.0, 16.197486], [2.921, 2.921, 8.098743], [2.921, 2.921, 16.197486], [-0.0, -0.0, 4.049372], [-0.0, -0.0, 12.148115], [-0.0, -0.0, 20.246858], [2.921, 2.921, 4.049372], [2.921, 2.921, 12.148115], [2.921, 2.921, 20.246858], [2.961334, 5.625833, 2.024686], [2.961334, 5.625833, 10.123429], [2.961334, 5.625833, 18.222172], [5.801666, 2.704833, 2.024686], [5.801666, 2.704833, 10.123429], [5.801666, 2.704833, 18.222172], [2.880666, 0.216167, 6.074057], [2.880666, 0.216167, 14.1728], [0.040334, 3.137167, 6.074057], [0.040334, 3.137167, 14.1728], [0.040334, 3.137167, 22.271543], [1.322886, 1.596728, 24.01209], [1.322886, 1.596728, 32.190577], [1.322886, 1.596728, 40.369064], [4.243886, 1.324272, 24.62024], [4.243886, 1.324272, 32.798727], [4.243886, 1.324272, 40.977214], [4.243886, 1.324272, 0.304075], [1.598114, 4.517728, 24.01209], [1.598114, 4.517728, 32.190577], [1.598114, 4.517728, 40.369064], [4.519114, 4.245272, 24.62024], [4.519114, 4.245272, 32.798727], [4.519114, 4.245272, 40.977214], [4.519114, 4.245272, 0.304075], [0.390171, 0.023683, 26.360787], [0.390171, 0.023683, 34.539274], [0.390171, 0.023683, 42.717761], [2.530829, 2.944683, 26.360787], [2.530829, 2.944683, 34.539274], [2.530829, 2.944683, 42.717761], [1.322886, 1.596728, 28.709484], [1.322886, 1.596728, 36.887971], [1.322886, 1.596728, 45.066458], [4.243886, 1.324272, 28.101333], [4.243886, 1.324272, 36.27982], [4.243886, 1.324272, 44.458307], [1.598114, 4.517728, 28.709484], [1.598114, 4.517728, 36.887971], [1.598114, 4.517728, 45.066458], [4.519114, 4.245272, 28.101333], [4.519114, 4.245272, 36.27982], [4.519114, 4.245272, 44.458307], [5.451829, 5.818317, 22.271543], [5.451829, 5.818317, 30.45003], [5.451829, 5.818317, 38.628517], [5.451829, 5.818317, 46.807004], [3.311171, 2.897317, 30.45003], [3.311171, 2.897317, 38.628517], [3.311171, 2.897317, 46.807004], [-0.0, -0.0, 24.316165], [-0.0, -0.0, 32.494652], [-0.0, -0.0, 40.673139], [2.921, 2.921, 24.316165], [2.921, 2.921, 32.494652], [2.921, 2.921, 40.673139], [2.921, 2.921, -0.0], [-0.0, -0.0, 28.405409], [-0.0, -0.0, 36.583896], [-0.0, -0.0, 44.762383], [2.921, 2.921, 28.405409], [2.921, 2.921, 36.583896], [2.921, 2.921, 44.762383], [2.981366, 5.803845, 26.360787], [2.981366, 5.803845, 34.539274], [2.981366, 5.803845, 42.717761], [5.781634, 2.882845, 26.360787], [5.781634, 2.882845, 34.539274], [5.781634, 2.882845, 42.717761], [2.860634, 0.038155, 22.271543], [2.860634, 0.038155, 30.45003], [2.860634, 0.038155, 38.628517], [2.860634, 0.038155, 46.807004], [0.060366, 2.959155, 30.45003], [0.060366, 2.959155, 38.628517], [0.060366, 2.959155, 46.807004]]}, "structure_after_relaxing_A": {"symbols": ["O", "O", "O", "O", "O", "O", "O", "O", "O", "O", "O", "O", "O", "O", "O", "O", "O", "O", "O", "O", "O", "O", "O", "O", "O", "O", "O", "O", "O", "O", "O", "O", "O", "In", "In", "In", "In", "In", "In", "In", "In", "In", "In", "In", "Bi", "Bi", "Bi", "Bi", "Bi", "Bi", "Bi", "Bi", "Bi", "Bi", "Bi", "O", "O", "O", "O", "O", "O", "O", "O", "O", "O", "O", "O", "O", "O", "O", "O", "O", "O", "O", "O", "O", "O", "O", "O", "O", "O", "O", "O", "O", "O", "O", "O", "O", "O", "O", "O", "O", "O", "O", "Hf", "Hf", "Hf", "Hf", "Hf", "Hf", "Hf", "Hf", "Hf", "Hf", "Hf", "Hf", "Hf", "Pb", "Pb", "Pb", "Pb", "Pb", "Pb", "Pb", "Pb", "Pb", "Pb", "Pb", "Pb", "Pb"], "cell": [[5.842, 0.0, 0.0], [0.0, 5.842, 0.0], [0.0, 0.0, 48.851626]], "positions": [[1.224212, 1.784185, 48.576899], [1.029799, 1.835911, 7.62333], [0.978255, 1.874685, 15.741311], [3.950799, 1.085089, 8.574156], [3.875785, 1.071773, 16.577655], [1.945634, 4.777634, 48.731517], [1.891201, 4.756911, 7.62333], [1.842477, 4.770105, 15.733052], [4.812201, 4.006089, 8.574156], [4.592179, 4.187719, 16.842708], [0.721148, 0.204594, 2.057081], [0.772956, 0.233347, 10.123429], [0.703437, 0.308635, 18.179002], [2.360616, 3.221494, 2.032826], [2.148044, 3.154347, 10.123429], [2.200703, 3.135043, 18.231369], [1.128265, 1.817738, 4.561132], [1.029799, 1.835911, 12.623528], [0.960556, 1.886377, 20.457506], [4.240657, 1.305208, 3.42747], [3.950799, 1.085089, 11.672701], [4.043225, 1.097507, 19.672553], [1.968424, 4.803852, 4.491059], [1.891201, 4.756911, 12.623528], [1.632673, 4.545456, 20.789249], [4.854935, 3.996423, 3.670321], [4.812201, 4.006089, 11.672701], [4.834839, 3.925406, 20.060747], [5.07859, 5.614881, 6.082377], [5.069044, 5.608653, 14.1728], [3.713831, 2.678481, 6.10077], [3.693956, 2.687653, 14.1728], [3.50881, 2.958338, 22.322765], [0.017705, -0.062145, 0.027083], [0.0, 0.0, 8.098743], [-0.034041, 0.001117, 16.18519], [2.921, 2.921, 8.098743], [2.911232, 2.940528, 16.198933], [0.019507, 0.000304, 4.066096], [0.0, 0.0, 12.148115], [-0.000604, 0.009795, 20.23154], [2.953471, 2.913214, 4.077107], [2.921, 2.921, 12.148115], [2.907656, 2.84602, 20.267927], [2.851279, 5.488782, 1.92056], [2.961334, 5.625833, 10.123429], [3.005179, 5.615652, 18.097333], [5.644163, 2.625473, 2.090966], [5.801666, 2.704833, 10.123429], [5.910644, 2.606993, 18.366967], [2.871946, 0.212174, 6.106859], [2.880666, 0.216167, 14.1728], [0.039019, 3.135602, 6.045485], [0.040334, 3.137167, 14.1728], [-0.025645, 3.31647, 22.068224], [1.403832, 1.537765, 24.038262], [1.322886, 1.596728, 32.190577], [1.412395, 1.531742, 40.355629], [4.322298, 1.350671, 24.675861], [4.243886, 1.324272, 32.798727], [4.405282, 1.512075, 40.958263], [4.139493, 1.295409, 0.436928], [1.639508, 4.497662, 24.018328], [1.598114, 4.517728, 32.190577], [1.503911, 4.452719, 40.359926], [4.516229, 4.273291, 24.694038], [4.519114, 4.245272, 32.798727], [4.350289, 4.43533, 40.96051], [4.617667, 4.093858, 0.525078], [0.424979, -0.143752, 26.38527], [0.390171, 0.023683, 34.539274], [0.340085, 0.168061, 42.713452], [2.580535, 3.045018, 26.377068], [2.530829, 2.944683, 34.539274], [2.571771, 3.069673, 42.714344], [1.386955, 1.541631, 28.720397], [1.322886, 1.596728, 36.887971], [1.382704, 1.569138, 45.020837], [4.310604, 1.360567, 28.146971], [4.243886, 1.324272, 36.27982], [4.409778, 1.531667, 44.488772], [1.580783, 4.471063, 28.745072], [1.598114, 4.517728, 36.887971], [1.536972, 4.491697, 44.997034], [4.495035, 4.279485, 28.103006], [4.519114, 4.245272, 36.27982], [4.338948, 4.451454, 44.474327], [5.408977, 5.557516, 22.342654], [5.473834, 5.727951, 30.456747], [5.451829, 5.818317, 38.628517], [5.479626, 6.020967, 46.793552], [3.328378, 2.994383, 30.460524], [3.311171, 2.897317, 38.628517], [3.218204, 3.108181, 46.830061], [0.028064, 0.056518, 24.377369], [0.0, 0.0, 32.494652], [-0.005229, -0.011049, 40.656654], [2.941334, 2.865734, 24.340132], [2.921, 2.921, 32.494652], [2.921784, 2.910757, 40.65755], [2.895013, 2.855607, 3.6e-05], [0.01399, 0.026202, 28.424153], [0.0, 0.0, 36.583896], [0.0066, -0.053647, 44.751537], [2.932651, 2.87515, 28.422098], [2.921, 2.921, 36.583896], [2.91133, 2.890998, 44.748382], [2.998419, 5.645288, 26.37684], [2.981366, 5.803845, 34.539274], [2.985801, 5.59119, 42.712552], [5.767679, 3.043919, 26.371794], [5.781634, 2.882845, 34.539274], [5.772507, 2.656196, 42.718724], [2.855557, -0.075084, 22.374935], [2.857824, -0.069217, 30.441665], [2.860634, 0.038155, 38.628517], [2.920427, -0.195169, 46.749279], [0.056795, 3.026718, 30.449606], [0.060366, 2.959155, 38.628517], [0.028315, 2.616857, 46.760249]]}}, "run_times": ["r²SCAN relaxation of a strained layer in the DFT code, 4 runs (20 atoms): 28 to 69 s each on 16 vCPUs (AMD EPYC).", "r²SCAN bands and permittivity of a strained layer in the DFT code, 2 runs (20 atoms): 77 to 119 s each on 16 vCPUs (AMD EPYC, Intel Xeon).", "r²SCAN, HSE06, dielectric-dependent hybrid and spin–orbit levels of a strained layer in the DFT code, 2 runs (20 atoms): 125 to 172 s each on 16 vCPUs (AMD EPYC).", "r²SCAN relaxation of the superlattice (120 atoms): 822 s on 16 vCPUs (AMD EPYC)."]}